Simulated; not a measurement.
{"what": "The least recoil energy that knocks Cl off a surface, as in sputtering and in the ion step of plasma atomic layer etching", "surface": "aminated monoclinic HfO₂(001), with 3.8 bridging NH₂ and 3.8 bridging OH per nm², then modified (added HCl: 6 in the cell, or 5.7 per nm²)", "kick": "It's given to the Cl atom, along the outward normal.", "series": "Other records change the material, its ending, the modifier, its coverage, the kicked atoms or the angle.", "method": "Born–Oppenheimer molecular dynamics in plane-wave PAW DFT, with r²SCAN in VASP, a cutoff of 400 eV and no dipole correction. It has Γ alone, Gaussian smearing of 0.08 eV, whose free energy it follows, and the PAW files Cl, H, Hf_pv, N and O.", "search": "The kicked atoms are given one common velocity, and the rest start still, at 0 K. Velocity Verlet moves them on VASP's forces, with no thermostat and a time step that keeps each move under about 0.1 Å. As bonds stretch, the electrons are solved again from spin-polarised starts, and a lower state is taken. A trial near the threshold then goes back to about where that state became the lower. The energy that it still gains is added to the outward motion of the kicked atoms and their ligands. A trial ends once the leading atom has turned back, or has come clear, with whatever it carries, by 2.5 Å more than the covalent radii's sum and at least 4 Å, or by 0.8 Å less once it's over the whole slab and pulled by under 0.2 eV/Å. One that does neither in 1.6 ps or 700 steps, or that nears the slab's next image, counts as not leaving. One that is clear counts as leaving if it has energy to spare. That is its kinetic energy along the normal, less the binding that remains and the numerical drift of the total energy, of which a hot molecule, or one with atoms that weren't kicked, is charged only its rise's share. The binding comes from the slab and the fragment calculated apart, each neutral and as it stands. Kicks are tried until one that takes it off and one that doesn't lie within 6%. That assumes that a stronger kick never does less, which can fail where the atom runs into others or can take them with it. Where that seemed likely, a weaker kick was tried too.", "limits": "This is one site and one direction, and counts only the first flight. What leaves is taken to be neutral, and the electrons stay in their lowest state that was found. Their total spin is free to change, which a real flight may be too quick for, and would then cost more. There are no vibrations, which would spread the threshold, and no spin–orbit coupling, which would lower it for a heavy open-shell atom. It isn't the ion energy at which sputtering begins, since an ion passes on only part of its energy, and that has to be turned outwards.", "check_against_measurements": "Three thresholds in r²SCAN were checked against electron-beam damage. A threshold's largest part is the energy to free an atom, which was checked by 24 elements' cohesive energies, without zero-point or spin–orbit terms. In r²SCAN those are a mean of 0.36 eV (6%) off, and the differences between elements 0.51 eV (25%), of which 94% have the right sign. The three thresholds meet the marks that were set beforehand, and those differences miss theirs, of 20%. Neither check has a surface of this sort, so it's unchecked.", "slab": "Hf₃₂Cl₆H₃₀N₈O₆₄, over 106 Å². The slab was cut from the bulk crystal, with 4 trilayers, of which the lowest is held. NH₃ was split on it, at places that were sought with the learned potential PET-MAD and ranked in r²SCAN+rVV10. Its back has the same ending, which is held too. The modified layer is the lowest, in r²SCAN+rVV10 in our DFT code, of those that learned potentials proposed after 13,469 trial structures. A plasma leaves a layer that is less ordered, and often thicker. A search found a rearranged form of the unmodified surface that r²SCAN+rVV10 puts 0.52 eV a cell lower, which wasn't used. Its lattice is r²SCAN+rVV10's, from our DFT code. Its free atoms were relaxed in r²SCAN in VASP, to a largest force of 0.02 eV/Å.", "threshold_in_r²SCAN": {"no_threshold": "The search stopped early, as it reached its limit of trials. The threshold lies between 1.171 and 1.248 eV."}, "the_kicked_atoms": {"about": "In r²SCAN, before the kick. Bonds are judged by distance, up to 1.25 times the covalent radii's sum, but none is counted between a compound's cations, and only one for an H on a non-metal. Bader's charges scatter by about 0.1 e between like atoms.", "kicked_mass_Da": 35.5, "depth_of_the_Cl_under_the_highest_atom_Å": 0.08, "bonds_to_the_rest_Å": "none", "nearest_contact": "Cl–H, at 1.88 Å. With no bond by that rule, it may still be held by its charge or by hydrogen bonds.", "Bader_charges_e": {"the_kicked_Cl": -0.78}, "the_slab's_gap_on_these_k_points_eV": 3.61}, "frozen_removal_energy": {"about": "The energy to take the kicked atoms far away with every atom frozen, theirs and the slab's, as single points on the r²SCAN structure. The slab and the free atoms are each neutral, and each the lowest that a few starting spins led to. The other methods start from r²SCAN's electronic states, and only rVV10 has long-range dispersion. Nothing relaxes, so it's more than a desorption energy.", "eV": {"r²SCAN": 5.27, "r²SCAN+rVV10": 5.33, "PBEsol": 5.31, "RPBE": 4.89, "HSE06": 5.28}, "the_methods": "agree that it costs energy", "spread_eV": 0.44, "spread_%_of_r²SCAN's": 8.3, "moments_in_r²SCAN_μB": {"free Cl": 1, "the slab that is left": 0.82}}, "trials_in_r²SCAN": [{"kick_eV": 1.171, "outcome": "ClH(NH₃) comes clear, but would fall back", "after_fs": 228, "steps_calculated": 152, "highest_rise_Å": 3.37, "kinetic_energy_along_the_normal_eV": 0.25, "binding_that_remains_eV": 0.26, "spare_eV": -0.03, "drift_of_the_total_energy_%_of_the_kick": 6.7}, {"kick_eV": 1.248, "outcome": "ClH(NH₃) leaves", "after_fs": 229, "steps_calculated": 153, "highest_rise_Å": 3.59, "kinetic_energy_along_the_normal_eV": 0.29, "binding_that_remains_eV": 0.2, "spare_eV": 0.07, "drift_of_the_total_energy_%_of_the_kick": 5.7}, {"kick_eV": 1.33, "outcome": "ClH(NH₃) leaves", "after_fs": 204, "steps_calculated": 136, "highest_rise_Å": 3.46, "kinetic_energy_along_the_normal_eV": 0.4, "binding_that_remains_eV": 0.24, "spare_eV": 0.15, "drift_of_the_total_energy_%_of_the_kick": 4.6}, {"kick_eV": 1.511, "outcome": "ClH(NH₃) leaves", "after_fs": 190, "steps_calculated": 127, "highest_rise_Å": 3.65, "kinetic_energy_along_the_normal_eV": 0.57, "binding_that_remains_eV": 0.17, "spare_eV": 0.39, "drift_of_the_total_energy_%_of_the_kick": 3.3}, {"kick_eV": 1.951, "outcome": "ClH(NH₃) leaves", "after_fs": 188, "steps_calculated": 126, "highest_rise_Å": 4.32, "kinetic_energy_along_the_normal_eV": 0.82, "binding_that_remains_eV": 0.11, "spare_eV": 0.68, "drift_of_the_total_energy_%_of_the_kick": 4.8}, {"kick_eV": 3.251, "outcome": "ClH(NH₃) leaves", "after_fs": 149, "steps_calculated": 106, "highest_rise_Å": 4.6, "kinetic_energy_along_the_normal_eV": 1.44, "binding_that_remains_eV": 0.09, "spare_eV": 1.25, "drift_of_the_total_energy_%_of_the_kick": 6.4}, {"kick_eV": 4.483, "outcome": "ClH(NH₃) leaves", "after_fs": 117, "steps_calculated": 80, "highest_rise_Å": 4.23, "kinetic_energy_along_the_normal_eV": 2.12, "binding_that_remains_eV": 0.09, "spare_eV": 1.93, "drift_of_the_total_energy_%_of_the_kick": 3.7}, {"kick_eV": 5.554, "outcome": "Cl(NH₄) leaves", "after_fs": 117, "steps_calculated": 78, "highest_rise_Å": 4.9, "kinetic_energy_along_the_normal_eV": 2.65, "binding_that_remains_eV": 0.22, "spare_eV": 2.33, "drift_of_the_total_energy_%_of_the_kick": 2.6}, {"kick_eV": 6.182, "outcome": "Cl(NH₄) leaves, and is so stretched that it may come apart", "after_fs": 118, "steps_calculated": 79, "highest_rise_Å": 5.37, "kinetic_energy_along_the_normal_eV": 2.93, "binding_that_remains_eV": 0.3, "spare_eV": 2.51, "drift_of_the_total_energy_%_of_the_kick": 2.5}, {"kick_eV": 6.522, "outcome": "Cl(NH₄) leaves, and is so stretched that it may come apart", "after_fs": 144, "steps_calculated": 96, "highest_rise_Å": 6.37, "kinetic_energy_along_the_normal_eV": 2.98, "binding_that_remains_eV": 0.18, "spare_eV": 2.65, "drift_of_the_total_energy_%_of_the_kick": 3.0}, {"kick_eV": 6.881, "outcome": "Cl(NH₄) leaves, and is so stretched that it may come apart", "after_fs": 147, "steps_calculated": 98, "highest_rise_Å": 6.77, "kinetic_energy_along_the_normal_eV": 3.05, "binding_that_remains_eV": 0.24, "spare_eV": 2.68, "drift_of_the_total_energy_%_of_the_kick": 2.6}, {"kick_eV": 7.684, "outcome": "Cl leaves", "after_fs": 96, "steps_calculated": 65, "highest_rise_Å": 5.29, "kinetic_energy_along_the_normal_eV": 3.85, "binding_that_remains_eV": 2.47, "spare_eV": 1.26, "drift_of_the_total_energy_%_of_the_kick": 1.6}], "the_slowest_flight_that_left": {"about": "In r²SCAN, after the kick of 1.248 eV. The rise, the kinetic energy and the pull are along the normal, for the centre of mass of the kicked atoms with any ligands that hung on them, less any that have broken away. Their moment is that within the PAW spheres, which hold only part of it.", "columns": ["fs", "rise_Å", "kinetic_energy_eV", "the_cell's_potential_energy_eV", "pull_back_eV_per_Å", "moment_μB"], "rows": [[20.8, 0.53, 1.09, 0.14, 0.54, 0.0], [41.8, 1.0, 0.79, 0.37, 0.7, 0.0], [70.3, 1.52, 0.43, 0.49, 0.62, 0.0], [104.8, 2.02, 0.49, 0.57, -0.4, 0.0], [136.3, 2.51, 0.31, 0.67, 0.82, 0.0], [179.8, 3.01, 0.28, 0.72, 0.11, 0.0], [221.8, 3.51, 0.22, 0.79, 0.81, 0.0]], "as_ClH(NH₃)_comes_clear": {"angle_from_the_normal_deg": 26, "kinetic_energy_of_its_sideways_motion_eV": 0.07, "kinetic_energy_of_its_rotation_and_vibration_eV": 0.12, "kinetic_energy_of_the_slab_eV": 0.05, "largest_move_of_an_atom_of_the_slab_Å": 0.5}}, "tests_of_the_method": {"The frozen removal energy in r²SCAN on a shifted 2×2 mesh": {"eV": 5.35, "difference_eV": 0.08, "difference_%": 1.4}}, "structure": {"about": "In Å, with atoms counted from 0.", "cell": [[10.179, 0.0, 0.0], [0.0, 10.368, 0.0], [0.0, 0.0, 28.5]], "symbols": ["H", "H", "H", "H", "H", "H", "H", "H", "N", "N", "N", "N", "O", "O", "O", "O", "H", "H", "H", "H", "O", "O", "O", "O", "Hf", "Hf", "Hf", "Hf", "Hf", "Hf", "Hf", "Hf", "O", "O", "O", "O", "O", "O", "O", "O", "O", "O", "Hf", "Hf", "O", "O", "O", "O", "Hf", "Hf", "O", "O", "O", "O", "Hf", "Hf", "O", "O", "O", "O", "Hf", "O", "O", "Hf", "Hf", "N", "O", "O", "Hf", "Hf", "O", "O", "O", "O", "Hf", "Hf", "O", "Hf", "O", "N", "O", "O", "Hf", "Hf", "O", "O", "O", "Hf", "Hf", "O", "O", "O", "Hf", "O", "Cl", "H", "H", "H", "H", "H", "H", "H", "H", "Cl", "H", "O", "O", "O", "Hf", "Hf", "O", "N", "Hf", "O", "O", "O", "O", "O", "O", "O", "Hf", "O", "O", "O", "Hf", "O", "N", "H", "H", "H", "Cl", "H", "Cl", "H", "H", "H", "Cl", "H", "Cl", "H"], "positions": [[9.374, 1.047, 2.0], [4.287, 6.232, 2.0], [9.374, 6.232, 2.001], [4.284, 1.05, 2.001], [3.101, 7.232, 2.486], [8.188, 2.046, 2.488], [8.187, 7.23, 2.488], [3.098, 2.048, 2.49], [3.769, 6.544, 2.813], [8.857, 1.359, 2.814], [8.856, 6.543, 2.814], [3.767, 1.36, 2.815], [9.518, 9.146, 3.258], [4.428, 9.146, 3.258], [4.429, 3.962, 3.258], [9.518, 3.962, 3.258], [0.519, 5.203, 3.366], [5.608, 0.019, 3.366], [0.518, 0.019, 3.366], [5.607, 5.203, 3.37], [1.146, 5.924, 3.638], [1.145, 0.739, 3.639], [6.234, 0.739, 3.64], [6.234, 5.924, 3.642], [2.993, 4.974, 4.156], [8.082, 4.974, 4.157], [8.082, 10.158, 4.157], [2.992, 10.158, 4.157], [10.161, 2.412, 4.382], [5.071, 7.597, 4.382], [5.071, 2.412, 4.382], [10.16, 7.596, 4.382], [1.775, 3.385, 4.637], [1.775, 8.568, 4.637], [6.864, 8.569, 4.637], [6.864, 3.384, 4.637], [3.574, 6.424, 5.47], [8.664, 1.239, 5.47], [8.663, 6.423, 5.471], [3.574, 1.24, 5.471], [4.032, 9.08, 5.775], [5.873, 1.693, 6.31], [7.545, 2.783, 6.638], [4.707, 5.408, 7.094], [6.414, 4.307, 7.349], [3.132, 6.53, 8.035], [8.708, 9.044, 8.35], [0.348, 0.853, 8.982], [2.061, 4.959, 9.266], [4.266, 2.383, 9.666], [2.721, 6.449, 10.599], [2.181, 6.343, 13.088], [-1.056, 14.266, 5.77], [0.78, 6.883, 6.317], [2.454, 7.968, 6.643], [-0.379, 10.588, 7.097], [1.332, 9.496, 7.352], [-1.946, 11.714, 8.027], [3.617, 14.231, 8.332], [-4.736, 6.063, 8.961], [-0.819, 7.566, 9.693], [0.922, 8.6, 9.954], [3.186, 14.33, 10.955], [1.616, 7.957, 11.913], [3.792, 5.473, 12.299], [2.253, 16.297, 16.008], [4.033, 14.264, 5.771], [5.872, 6.879, 6.311], [7.543, 7.967, 6.645], [4.707, 10.594, 7.097], [6.42, 9.496, 7.349], [3.14, 11.715, 8.034], [8.704, 14.228, 8.326], [0.339, 6.042, 8.981], [2.058, 10.13, 9.278], [4.259, 7.558, 9.675], [2.728, 11.647, 10.591], [8.915, 5.425, 12.255], [2.113, 11.46, 13.049], [9.674, 16.428, 14.372], [-1.057, 9.08, 5.776], [0.781, 1.696, 6.319], [2.455, 2.785, 6.643], [-0.383, 5.409, 7.097], [1.329, 4.317, 7.342], [-1.957, 6.531, 8.038], [3.617, 9.048, 8.346], [-3.026, 4.968, 9.261], [-0.814, 2.385, 9.658], [0.933, 3.404, 9.932], [-2.358, 6.437, 10.608], [-0.109, 6.922, 11.607], [1.658, 2.721, 11.831], [0.551, 4.386, 12.452], [0.343, 3.706, 16.461], [-3.336, 6.308, 13.889], [1.462, 10.696, 12.958], [9.828, 15.63, 15.017], [3.23, 16.08, 16.222], [9.033, 17.09, 14.808], [1.168, 5.087, 12.825], [2.253, 6.157, 14.991], [1.96, 17.112, 16.545], [2.974, 3.585, 13.908], [1.598, 15.447, 16.21], [5.988, 3.454, 9.973], [8.26, 9.131, 10.992], [4.98, 6.914, 11.574], [6.75, 2.703, 11.808], [9.039, 0.203, 12.339], [5.544, 4.235, 12.531], [9.699, 11.371, 14.458], [-3.02, 10.146, 9.265], [-2.351, 11.644, 10.577], [-0.113, 12.14, 11.614], [0.51, 9.508, 12.515], [-2.97, 11.459, 13.047], [5.994, 8.628, 9.949], [8.293, 14.294, 10.93], [4.994, 12.078, 11.575], [6.654, 8.027, 11.869], [5.585, 9.522, 12.535], [-4.725, 0.887, 8.961], [3.179, 9.121, 10.988], [3.909, 0.198, 12.316], [-2.883, 6.401, 13.024], [4.595, 11.319, 14.45], [5.192, 12.142, 14.497], [10.35, 10.701, 14.869], [10.113, 12.298, 14.61], [8.067, 8.895, 14.092], [8.864, 11.365, 15.042], [2.952, 8.873, 14.064], [5.833, 4.514, 13.42], [5.093, 10.55, 14.898], [3.757, 11.522, 14.992], [8.015, 3.613, 13.896], [6.556, 10.699, 12.959], [4.975, 6.128, 14.69], [10.566, 16.911, 14.263]], "held_atoms": [0, 1, 2, 3, 4, 5, 6, 7, 8, 9, 10, 11, 12, 13, 14, 15, 16, 17, 18, 19, 20, 21, 22, 23, 24, 25, 26, 27, 28, 29, 30, 31, 32, 33, 34, 35, 36, 37, 38, 39], "kicked_atoms": [94], "direction_of_the_kick": [0, 0, 1], "moves_of_over_0.2_Å_by_the_end_of_the_trial_at_1.248_eV": {"N 65": [0.67, -0.72, 1.84], "Cl 94": [0.41, 1.09, 3.59], "H 97": [-0.29, 0.25, 0.1], "H 98": [0.64, -0.58, 2.02], "H 99": [0.31, 0.34, -0.19], "H 101": [0.71, -1.62, 2.09], "H 102": [0.99, -0.65, 0.8], "Cl 103": [-0.22, 0.01, 0.12], "H 104": [0.08, -0.09, 2.92], "H 127": [-0.19, 0.11, -0.04], "H 129": [0.11, -0.07, -0.16], "H 133": [-0.06, -0.08, 0.17], "H 139": [0.21, -0.25, 0.1]}}, "notes_on_the_results": {"doubts": ["The Cl is an ion on the surface, by its Bader charge, and what leaves is taken to be neutral. Unless a proton moves, much of the threshold is the cost of moving an electron."]}, "run_times": ["r²SCAN relaxation in VASP (140 atoms): 926 s on 32 vCPUs (AMD EPYC).", "single point in VASP (r²SCAN), 16 runs (134 to 140 atoms): 85 to 733 s each on 32 vCPUs (AMD EPYC, Intel Xeon).", "single points of a free atom or molecule in VASP, in several spin states (r²SCAN), 12 runs (1 to 6 atoms): 31 to 129 s each on 16 vCPUs (AMD EPYC, Intel Xeon).", "a leg of a r²SCAN trajectory in VASP, 16 runs (140 atoms): 290 to 4,577 s each on 32 vCPUs (AMD EPYC, Intel Xeon).", "single points in VASP (r²SCAN, r²SCAN+rVV10, PBEsol, RPBE), 2 runs (139 to 140 atoms): 170 to 855 s each on 32 vCPUs (AMD EPYC, Intel Xeon).", "single points of a free atom or molecule in VASP, in several spin states (r²SCAN, r²SCAN+rVV10, PBEsol, RPBE) (1 atoms): 41 s on 16 vCPUs (AMD EPYC).", "r²SCAN single point in VASP, with Bader's charges by critic2 (140 atoms): 118 s on 32 vCPUs (Intel Xeon).", "single points in VASP (r²SCAN, HSE06), 2 runs (139 to 140 atoms): 1,128 to 1,940 s each on 32 vCPUs (AMD EPYC).", "single points of a free atom or molecule in VASP, in several spin states (r²SCAN, HSE06) (1 atoms): 42 s on 16 vCPUs (Intel Xeon)."]}